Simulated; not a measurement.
{"formula": "TiTeSe4", "space_group": "C2/m", "property": "Bader charges", "method": {"name": "r²SCAN+rVV10, with Bader's analysis of the density", "program": "our DFT code", "known_error": "In our tests on over 100 crystals, our DFT code's and VASP's mean charges of an element differed by 0.01 e in the median, and by about 0.3 e at most, in perchlorates, where our DFT code's match a calculation with all the electrons."}, "notes": ["Sites are numbered by element in the order of the structure's list, and are given only where an element's atoms differ by 0.05 e or more.", "A Bader charge is not an oxidation state: in a salt it's usually smaller, and in an alloy it also counts how the atoms share the space.", "Our own script averages the atoms' charges, and gives any maximum of the density on a bond between two like atoms of a non-metal or metalloid to those atoms.", "The values leave out spin–orbit coupling."], "caution": "The crystal's structure or ground state is in some doubt; see the notes after the results.", "structure": {"cell": {"a": 13.741, "b": 3.735, "c": 6.673, "beta": 118.04}, "sites": [["Ti", "2a", 0, 0, 0], ["Te", "2d", 0, 0.5, 0.5], ["Se", "4i", 0.1296, 0, 0.8192], ["Se", "4i", 0.3775, 0, 0.7283]], "relaxed_in": "r²SCAN+rVV10", "starting_structure": "a calculated one from the Alexandria database"}, "values": {"mean_charges_e": {"Ti": 1.73, "Te": 0.93, "Se": -0.67}, "charges_of_unlike_sites_e": {"Se1": -0.59, "Se2": -0.75}, "mean_basin_volumes_Å3": {"Ti": 9.9, "Te": 21.1, "Se": 30.0}}, "ground_state": {"method": "r²SCAN+rVV10", "program": "our DFT code", "energy_above_hull_meV_per_atom": 28, "magnetic_order": "none"}, "notes_on_the_results": {"notes": ["The remaining notes are on the crystal's structure and ground state.", "In r²SCAN+rVV10, a gap as narrow as this crystal's is often half the real one, or less.", "Spin–orbit coupling takes the ground state's density of states at the Fermi level from 0.00 to 0.05 per eV per atom."]}, "run_times": {"this_property": ["Our DFT code, r²SCAN+rVV10 single point with Bader charges (6 atoms, 648 k-points): 17 s on 16 vCPUs (AMD EPYC)."]}}